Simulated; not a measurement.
{"formula": "NaNb3O8", "space_group": "Pmmn", "property": "infrared spectrum", "method": {"name": "r²SCAN, from the harmonic vibrations at Γ and the Born charges", "program": "dft", "known_error": "In our tests of r²SCAN on 200 measured infrared and Raman lines of 41 crystals, half of the frequencies were within 1.6% and nine in ten within 7%, soft ones worst, but no intensity was compared with a measurement."}, "notes": ["By symmetry, the optical modes are 12Ag + 4B1g + 8B2g + 12B3g, seen in Raman spectra alone; 11B1u + 11B2u + 7B3u, seen in infrared spectra alone; and 4Au, seen in neither.", "Only a few kinds of bond are examined in naming a mode's motion, so it may also stretch others.", "The lines are at their harmonic, transverse frequencies. Stability away from Γ wasn't calculated. Intensities are areas, averaged over directions and for a mole of the formula as it's written. A relative one has the largest as 100, and is null where symmetry forbids the line. Brackets give the direction of the field that is absorbed. Only the main shares of the kinetic energy are given.", "The remaining notes are on the crystal's structure and ground state.", "A real form can lie above another if it is made at high pressure or temperature. DFT can also misrank two forms, as r²SCAN puts rutile above anatase, and hcp Co above bcc.", "In a wide-gap oxide of Ti, V, Nb, Ta, Mo or W, the gap in r²SCAN is typically 0 to 15% below the measured edge of absorption, by our tests."], "values": {"infrared_active_lines": 29, "strongest_line_cm-1": 515, "its_intensity_km_per_mol": 4764, "total_intensity_km_per_mol": 15707, "highest_polar_longitudinal_frequency_cm-1": 1003, "lines": [{"frequency_cm-1": 63, "symmetry": "B2g", "relative_intensity": null, "raman_active": true, "kinetic_energy": "Nb 65%, O 19%, Na 15%"}, {"frequency_cm-1": 71, "symmetry": "B3g", "relative_intensity": null, "raman_active": true, "kinetic_energy": "Nb 70%, O 24%"}, {"frequency_cm-1": 77, "symmetry": "B2u (∥ b)", "relative_intensity": 0, "raman_active": false, "kinetic_energy": "O 74%, Nb 25%"}, {"frequency_cm-1": 92, "symmetry": "B3g", "relative_intensity": null, "raman_active": true, "kinetic_energy": "Nb 56%, Na 28%, O 15%"}, {"frequency_cm-1": 93, "symmetry": "Au", "relative_intensity": null, "raman_active": false, "kinetic_energy": "Nb 75%, O 25%"}, {"frequency_cm-1": 94, "symmetry": "B1g", "relative_intensity": null, "raman_active": true, "kinetic_energy": "Nb 77%, O 23%"}, {"frequency_cm-1": 103, "symmetry": "B3u (∥ a)", "relative_intensity": 2, "raman_active": false, "kinetic_energy": "Na 73%"}, {"frequency_cm-1": 116, "symmetry": "B2g", "relative_intensity": null, "raman_active": true, "kinetic_energy": "Na 77%, Nb 19%"}, {"frequency_cm-1": 127, "symmetry": "B2u (∥ b)", "relative_intensity": 3, "raman_active": false, "kinetic_energy": "Na 82%"}, {"frequency_cm-1": 130, "symmetry": "B3g", "relative_intensity": null, "raman_active": true, "kinetic_energy": "O 55%, Nb 28%, Na 16%"}, {"frequency_cm-1": 140, "symmetry": "Ag", "relative_intensity": null, "raman_active": true, "kinetic_energy": "Nb 53%, Na 31%, O 16%"}, {"frequency_cm-1": 144, "symmetry": "B3u (∥ a)", "relative_intensity": 1, "raman_active": false, "kinetic_energy": "Nb 68%, Na 17%, O 15%"}, {"frequency_cm-1": 148, "symmetry": "B2g", "relative_intensity": null, "raman_active": true, "kinetic_energy": "Nb 82%"}, {"frequency_cm-1": 155, "symmetry": "B3g", "relative_intensity": null, "raman_active": true, "kinetic_energy": "Na 44%, O 37%, Nb 19%"}, {"frequency_cm-1": 158, "symmetry": "Ag", "relative_intensity": null, "raman_active": true, "kinetic_energy": "Nb 51%, O 26%, Na 23%"}, {"frequency_cm-1": 162, "symmetry": "B2u (∥ b)", "relative_intensity": 1, "raman_active": false, "kinetic_energy": "Nb 59%, O 31%"}, {"frequency_cm-1": 190, "symmetry": "B1u (∥ c)", "relative_intensity": 4, "raman_active": false, "kinetic_energy": "Na 82%"}, {"frequency_cm-1": 191, "symmetry": "Ag", "relative_intensity": null, "raman_active": true, "kinetic_energy": "Nb 50%, O 30%, Na 20%"}, {"frequency_cm-1": 209, "symmetry": "B2g", "relative_intensity": null, "raman_active": true, "kinetic_energy": "O 95%"}, {"frequency_cm-1": 209, "symmetry": "Au", "relative_intensity": null, "raman_active": false, "kinetic_energy": "O 85%, Nb 15%"}, {"frequency_cm-1": 211, "symmetry": "B3u (∥ a)", "relative_intensity": 4, "raman_active": false, "kinetic_energy": "O 77%, Nb 20%"}, {"frequency_cm-1": 213, "symmetry": "B1u (∥ c)", "relative_intensity": 0, "raman_active": false, "kinetic_energy": "Nb 68%, O 25%"}, {"frequency_cm-1": 217, "symmetry": "B1g", "relative_intensity": null, "raman_active": true, "kinetic_energy": "O 88%"}, {"frequency_cm-1": 219, "symmetry": "B2u (∥ b)", "relative_intensity": 28, "raman_active": false, "kinetic_energy": "Nb 57%, O 41%"}, {"frequency_cm-1": 231, "symmetry": "B1u (∥ c)", "relative_intensity": 1, "raman_active": false, "kinetic_energy": "O 92%"}, {"frequency_cm-1": 241, "symmetry": "Au", "relative_intensity": null, "raman_active": false, "kinetic_energy": "O 95%"}, {"frequency_cm-1": 244, "symmetry": "B3u (∥ a)", "relative_intensity": 30, "raman_active": false, "kinetic_energy": "O 78%, Nb 20%"}, {"frequency_cm-1": 246, "symmetry": "Ag", "relative_intensity": null, "raman_active": true, "kinetic_energy": "Nb 47%, O 37%, Na 16%"}, {"frequency_cm-1": 247, "symmetry": "B3g", "relative_intensity": null, "raman_active": true, "kinetic_energy": "O 89%"}, {"frequency_cm-1": 248, "symmetry": "B2u (∥ b)", "relative_intensity": 1, "raman_active": false, "kinetic_energy": "O 96%"}, {"frequency_cm-1": 251, "symmetry": "B2g", "relative_intensity": null, "raman_active": true, "kinetic_energy": "O 81%, Nb 18%"}, {"frequency_cm-1": 254, "symmetry": "B1g", "relative_intensity": null, "raman_active": true, "kinetic_energy": "O 94%"}, {"frequency_cm-1": 259, "symmetry": "Ag", "relative_intensity": null, "raman_active": true, "kinetic_energy": "O 79%"}, {"frequency_cm-1": 264, "symmetry": "B3g", "relative_intensity": null, "raman_active": true, "kinetic_energy": "Nb 53%, O 44%"}, {"frequency_cm-1": 281, "symmetry": "B3g", "relative_intensity": null, "raman_active": true, "kinetic_energy": "O 97%"}, {"frequency_cm-1": 281, "symmetry": "B1u (∥ c)", "relative_intensity": 0, "raman_active": false, "kinetic_energy": "Nb 62%, O 35%"}, {"frequency_cm-1": 289, "symmetry": "B3u (∥ a)", "relative_intensity": 1, "raman_active": false, "kinetic_energy": "O 96%"}, {"frequency_cm-1": 289, "symmetry": "B2u (∥ b)", "relative_intensity": 2, "raman_active": false, "kinetic_energy": "O 98%"}, {"frequency_cm-1": 297, "symmetry": "B2g", "relative_intensity": null, "raman_active": true, "kinetic_energy": "O 96%"}, {"frequency_cm-1": 302, "symmetry": "B2u (∥ b)", "relative_intensity": 7, "raman_active": false, "kinetic_energy": "O 60%, Nb 39%"}, {"frequency_cm-1": 318, "symmetry": "B3g", "relative_intensity": null, "raman_active": true, "kinetic_energy": "O 82%, Nb 17%"}, {"frequency_cm-1": 322, "symmetry": "B1u (∥ c)", "relative_intensity": 0, "raman_active": false, "kinetic_energy": "O 98%"}, {"frequency_cm-1": 328, "symmetry": "Ag", "relative_intensity": null, "raman_active": true, "kinetic_energy": "O 94%"}, {"frequency_cm-1": 349, "symmetry": "Ag", "relative_intensity": null, "raman_active": true, "kinetic_energy": "O 90%"}, {"frequency_cm-1": 375, "symmetry": "B1u (∥ c)", "relative_intensity": 0, "raman_active": false, "kinetic_energy": "O 81%, Nb 18%"}, {"frequency_cm-1": 422, "symmetry": "B2u (∥ b)", "relative_intensity": 0, "raman_active": false, "kinetic_energy": "O 94%"}, {"frequency_cm-1": 423, "symmetry": "B3g", "relative_intensity": null, "raman_active": true, "kinetic_energy": "O 94%"}, {"frequency_cm-1": 453, "symmetry": "B1u (∥ c)", "relative_intensity": 6, "raman_active": false, "kinetic_energy": "O 84%, Nb 16%"}, {"frequency_cm-1": 456, "symmetry": "Ag", "relative_intensity": null, "raman_active": true, "kinetic_energy": "O 92%"}, {"frequency_cm-1": 481, "symmetry": "Ag", "relative_intensity": null, "raman_active": true, "kinetic_energy": "O 78%, Nb 21%"}, {"frequency_cm-1": 488, "symmetry": "B1u (∥ c)", "relative_intensity": 9, "raman_active": false, "kinetic_energy": "O 86%"}, {"frequency_cm-1": 509, "symmetry": "B2g", "relative_intensity": null, "raman_active": true, "kinetic_energy": "O 91%", "motion": "stretches Nb–O"}, {"frequency_cm-1": 515, "symmetry": "B3u (∥ a)", "relative_intensity": 100, "raman_active": false, "kinetic_energy": "O 93%", "motion": "stretches Nb–O"}, {"frequency_cm-1": 559, "symmetry": "Ag", "relative_intensity": null, "raman_active": true, "kinetic_energy": "O 77%, Nb 23%", "motion": "stretches Nb–O"}, {"frequency_cm-1": 567, "symmetry": "Au", "relative_intensity": null, "raman_active": false, "kinetic_energy": "O 96%", "motion": "stretches Nb–O"}, {"frequency_cm-1": 567, "symmetry": "B1u (∥ c)", "relative_intensity": 2, "raman_active": false, "kinetic_energy": "O 82%, Nb 17%", "motion": "stretches Nb–O"}, {"frequency_cm-1": 569, "symmetry": "B1g", "relative_intensity": null, "raman_active": true, "kinetic_energy": "O 96%", "motion": "stretches Nb–O"}, {"frequency_cm-1": 596, "symmetry": "B2u (∥ b)", "relative_intensity": 73, "raman_active": false, "kinetic_energy": "O 92%", "motion": "stretches Nb–O"}, {"frequency_cm-1": 615, "symmetry": "B3g", "relative_intensity": null, "raman_active": true, "kinetic_energy": "O 92%", "motion": "stretches Nb–O"}, {"frequency_cm-1": 643, "symmetry": "B3u (∥ a)", "relative_intensity": 0, "raman_active": false, "kinetic_energy": "O 97%", "motion": "stretches Nb–O"}, {"frequency_cm-1": 647, "symmetry": "B2g", "relative_intensity": null, "raman_active": true, "kinetic_energy": "O 97%", "motion": "stretches Nb–O"}, {"frequency_cm-1": 797, "symmetry": "B2u (∥ b)", "relative_intensity": 3, "raman_active": false, "kinetic_energy": "O 87%", "motion": "stretches Nb–O"}, {"frequency_cm-1": 848, "symmetry": "B3g", "relative_intensity": null, "raman_active": true, "kinetic_energy": "O 83%, Nb 17%", "motion": "stretches Nb–O"}, {"frequency_cm-1": 891, "symmetry": "Ag", "relative_intensity": null, "raman_active": true, "kinetic_energy": "O 96%", "motion": "stretches Nb–O"}, {"frequency_cm-1": 895, "symmetry": "B1u (∥ c)", "relative_intensity": 30, "raman_active": false, "kinetic_energy": "O 88%", "motion": "stretches Nb–O"}, {"frequency_cm-1": 898, "symmetry": "B2u (∥ b)", "relative_intensity": 17, "raman_active": false, "kinetic_energy": "O 90%", "motion": "stretches Nb–O"}, {"frequency_cm-1": 916, "symmetry": "B3g", "relative_intensity": null, "raman_active": true, "kinetic_energy": "O 88%", "motion": "stretches Nb–O"}, {"frequency_cm-1": 951, "symmetry": "Ag", "relative_intensity": null, "raman_active": true, "kinetic_energy": "O 84%, Nb 16%", "motion": "stretches Nb–O"}, {"frequency_cm-1": 992, "symmetry": "B1u (∥ c)", "relative_intensity": 1, "raman_active": false, "kinetic_energy": "O 90%", "motion": "stretches Nb–O"}]}, "structure": {"origin_choice": 2, "cell": {"a": 3.78, "b": 8.802, "c": 10.251}, "sites": [["Na", "2a", 0.25, 0.25, 0.0693], ["Nb", "2b", 0.25, 0.75, 0.4813], ["Nb", "4e", 0.25, 0.0564, 0.7501], ["O", "2a", 0.25, 0.25, 0.577], ["O", "2a", 0.25, 0.25, 0.8441], ["O", "4e", 0.25, 0.578, 0.8758], ["O", "4e", 0.25, 0.5895, 0.3038], ["O", "4e", 0.25, 0.5924, 0.5943]], "relaxed_in": "r²SCAN", "starting_structure": "a calculated one from the Materials Project"}, "ground_state": {"method": "r²SCAN", "program": "dft", "energy_above_hull_meV_per_atom": 23, "magnetic_order": "none"}, "notes_on_the_results": {"notes": ["The Born charges, as means over directions and each element's atoms, are 1.33 for Na, 5.73 for Nb and −2.31 for O. A line's dipole needn't follow from the mean Born charges, since their principal values run from 1.07 to 1.60 for Na, from 4.00 to 6.67 for Nb and from −5.24 to −0.54 for O.", "The remaining notes are on the crystal's structure and ground state.", "The crystal lies 23 meV per atom above another structure of this formula, one built by analogy with a form of LiNb₃O₈, in space group P2_1/c."]}, "run_times": {"this_property": ["r²SCAN DFPT Γ-point phonons, permittivity and Born charges with their ground state (24 atoms, 36 k-points, further k-points of its own for the field's response): 6 s on one H100 GPU."]}}